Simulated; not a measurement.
{"formula": "CuAsSe", "space_group": "Pbcn", "property": "refractive index and optical absorption", "method": {"name": "r²SCAN by independent particles, moved to HSE06's gap, without excitons, local fields, phonons or spin–orbit coupling", "program": "dft"}, "notes": ["Optical spectrum by independent particles, in the DFT code with r²SCAN, without excitons, local fields, phonons or spin–orbit coupling. Every transition is moved up by 0.55 eV, which makes the least direct gap 0.63 eV, as in HSE06. That is also its band gap.", "The remaining notes are on the crystal's structure and ground state.", "r²SCAN puts Cu's and Ag's filled d levels too high, so such a compound's gap is typically 0.6 to 1.1 eV too narrow, and can close."], "caution": "Some of these results are doubtful; see the notes after them.", "values": {"refractive_index_at_589_nm": null, "onset_of_direct_absorption_at_1_per_μm_eV": null}, "structure": {"cell": {"a": 11.785, "b": 6.786, "c": 19.265}, "sites": [["Cu", "8d", 0.1674, 0.1843, 0.1396], ["Cu", "8d", 0.1684, 0.4759, 0.3056], ["Cu", "8d", 0.1699, 0.1426, 0.4714], ["As", "8d", 0.015, 0.0024, 0.684], ["As", "8d", 0.016, 0.3511, 0.8539], ["As", "8d", 0.0167, 0.3225, 0.5169], ["Se", "8d", 0.1656, 0.1434, 0.3471], ["Se", "8d", 0.1661, 0.4819, 0.6814], ["Se", "8d", 0.1665, 0.1874, 0.0152]], "relaxed_in": "r²SCAN", "starting_structure": "a measured one from the Crystallography Open Database"}, "ground_state": {"method": "r²SCAN", "program": "dft", "energy_above_hull_meV_per_atom": 0, "magnetic_order": "none"}, "notes_on_the_results": {"notes": ["The unshifted direct gap is under 0.15 eV. The dipoles grow as one over that gap, and a shift doesn't shrink them, so the absorption near the edge can be far too high. So none of the figures in these notes is given as a value.", "The transition across r²SCAN's least direct gap, at Γ, is allowed: its Kane energy 2|p|²/m is 3.66 eV, as a mean over polarisations (0.00 along a, 5.2 along b and 5.7 along c). That is summed over the 2 transitions within about 0.03 eV of the lowest.", "Averaged over polarisations, absorption reaches 1 per μm (10⁴ cm⁻¹) at 0.66 eV, which is 0.02 eV above the band gap of 0.63 eV, and 10 per μm at 1.22 eV. At 589 nm (2.10 eV) it is 28 per μm.", "Some polarisation reaches 1 per μm at 0.64 eV, and at 0.81 eV all of them do, a spread of 0.18 eV. By axis, it is first reached at 0.81 eV along a, 0.64 eV along b and 0.66 eV along c.", "Up to 8 eV, the mean ε₂, smoothed by 0.1 eV, has peaks of 13 at 2.8 eV and 9.6 at 6.2 eV.", "With the ions held, the mean permittivity is 15.41 in the static limit, for a long-wave index of 3.92 and a birefringence of 0.188. At 589 nm the mean refractive index is 3.78 (3.78 along a, 3.76 along b and 3.84 along c), with a birefringence of 0.085. That photon's energy lies above the direct gap, so the index there is the real part of a complex one, and can change fast with the wavelength. The mean index doesn't rise from 656 nm to 486, where it is 3.87 and 3.70, so it has no Abbe number.", "Sunlight (AM1.5G) offers 61.2 mA/cm² above the band gap of 0.63 eV, of which a film 500 nm thick on a mirror, with no reflection at its front, absorbs 60.1. With only the radiative loss of a perfect absorber with that gap, the film's efficiency would be 20.1%.", "The shift exceeds the gap that it corrects, so the strength of the absorption near the edge is uncertain."], "on_the_method": {"known_error": "Our tests don't cover a spectrum that fails its checks."}}, "run_times": {"this_property": ["HSE06 single point with band energies, 2 runs (72 atoms, 4 k-points): 92 s (bands at 1 k-point) and 3.9 min (bands at 5 k-points) on 32 vCPUs (AMD EPYC).", "HSE06 single point (72 atoms, 4 k-points): 11 min on 32 vCPUs (AMD EPYC).", "r²SCAN single point with independent-particle optics (72 atoms, 48 k-points, 24-point k-mesh for the optics, 889 bands, k·p interpolation between the k-points): 7.3 min on 16 vCPUs (AMD EPYC).", "r²SCAN single point with independent-particle optics (72 atoms, 48 k-points, 1 k-point for the optics, 86 empty bands): 6.2 min on 16 vCPUs (AMD EPYC).", "Together these used 12 vCPU-hours."]}}